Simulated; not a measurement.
{"formula": "Tl2Zr2S5", "space_group": "C2/c", "property": "orbital make-up of the electronic states", "method": {"name": "r²SCAN+rVV10, with Löwdin's projections of the states", "program": "our DFT code", "known_error": "In our tests on 61 crystals, our DFT code and VASP agreed within 0.05 eV on a centre and 1 point on a share nine times in ten, but another choice of orbitals often changes a share by 10 to 60% of itself, and typically moves a centre by 0.1 eV, or by 0.3 for an early metal's d and 0.7 for a metal's p."}, "notes": ["Our DFT code projects the states on free atoms' orbitals, made orthogonal by Löwdin's method, and our own script averages over energy, so counts and shares are approximate.", "A shell's centre is the mean energy of the middle 80% of its filled states, over all its element's atoms, and its marks are the means around their 10% and 90% points. Its count includes its share of the bonds, so a formally empty shell has one too.", "Energies are from the valence-band top, and states are counted down to −17 eV. A shell may have gaps between its marks, so its centre is a mean and needn't be a level. Weight in a distant band can pull a mark far out, and the centre too.", "The shares of the highest filled and the lowest empty state are means over any states that are degenerate with them. Those within 0.3 eV can differ, since a flatter band nearby can outweigh that state.", "The rest of the states lies in shells that aren't named, such as most elements' outer s, or in no orbital, as between the atoms. Most metals' empty p shells aren't projected on, so their neighbours' counts and shares take in part of that weight.", "These states are calculated without spin–orbit coupling, which would split Tl 6p.", "The remaining notes are on the crystal's structure and ground state.", "The gap in r²SCAN+rVV10 is typically 20 to 30% too narrow, by our tests."], "structure": {"cell": {"a": 11.042, "b": 7.351, "c": 12.13, "beta": 107.94}, "sites": [["Tl", "8f", 0.203, 0.1646, 0.3111], ["Zr", "8f", 0.0895, 0.3326, 0.9405], ["S", "4e", 0, 0.8279, 0.25], ["S", "8f", 0.0144, 0.3628, 0.1129], ["S", "8f", 0.2023, 0.0433, 0.0428]], "relaxed_in": "r²SCAN+rVV10", "starting_structure": "a calculated one from the Open Quantum Materials Database"}, "values": {"filled_shells": {"Tl 6s": {"electrons_per_atom": 1.9, "centre_eV": -3.86, "lower_mark_eV": -5.4, "upper_mark_eV": -0.7}, "Tl 6p": {"electrons_per_atom": 0.9, "centre_eV": null, "lower_mark_eV": null, "upper_mark_eV": -1.2}, "Zr 4d": {"electrons_per_atom": 2.6, "centre_eV": null, "lower_mark_eV": null, "upper_mark_eV": -1.2}, "S 3p": {"electrons_per_atom": 4.6, "centre_eV": -2.13, "lower_mark_eV": -3.8, "upper_mark_eV": -0.7}}, "shares_within_0.3_eV_of_the_valence_band_top_percent": {"S 3p": 77, "Tl 6s": 14, "Zr 4d": 5, "Tl 6p": 2, "the rest": 2}, "shares_within_0.3_eV_of_the_conduction_band_bottom_percent": {"Zr 4d": 72, "S 3p": 12, "Tl 6p": 9, "Tl 6s": 1, "the rest": 6}, "shares_of_the_highest_filled_state_percent": {"S 3p": 84, "Tl 6s": 12, "Zr 4d": 2, "Tl 6p": 1, "the rest": 2}, "shares_of_the_lowest_empty_state_percent": {"Zr 4d": 74, "Tl 6p": 14, "S 3p": 6, "the rest": 6}}, "ground_state": {"method": "r²SCAN+rVV10", "program": "our DFT code", "energy_above_hull_meV_per_atom": 68, "magnetic_order": "none"}, "notes_on_the_results": {"notes": ["Part of Tl 6p lies far down, among the s bands, which pull its lower mark down to −12.1 eV, and can pull its centre too, which comes out at −4.39 eV, so neither is given as a value.", "Part of Zr 4d lies far down, among the s bands, which pull its lower mark down to −9.6 eV, and can pull its centre too, which comes out at −3.03 eV, so neither is given as a value."]}, "run_times": {"this_property": ["Our DFT code, r²SCAN+rVV10 single point with density of states (18 atoms, 48 k-points, 405-point k-mesh for the density of states): 56 s on 16 vCPUs (Intel Xeon)."]}}